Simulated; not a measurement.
{"formula": "Tl3Cr2HfSe6", "space_group": "C2/m", "property": "magnetic ground state among collinear orders", "method": {"name": "r²SCAN", "program": "dft", "known_error": "On metals of V to Ni other than oxides and halides in our tests, it told rightly whether a magnet has a net moment or is an antiferromagnet in 82 of 96, made strong magnets' net moments 14% too large on average, and gave moments to 13 of 22 that have no magnetic order. Its competing phases and elements may have used any of our builds. Put on one zero, their energies agreed within 0.13 meV per atom in nine of ten, but about one magnetic run in fifty ended in another state."}, "notes": ["The moments are spins alone, and a site's is that within a sphere whose radius is about 0.4 of its atom's shortest bond.", "A label such as Tl1 counts that element's sites, in the structure's order.", "The values with spin–orbit coupling rest on a further run, with no atom moved and the spins started along c. All the others leave it out.", "The polarisation is averaged over about 0.1 eV.", "Moments that are too large can reverse the polarisation's sign, as they do in iron.", "In our tests r²SCAN made most magnetic metals' net moments too large, a few by over half. A weak moment can be several times too large, and even a large one may not be real.", "Without a U, r²SCAN can turn an insulating sulfide or selenide with moments into a metal, as r²SCAN did GaV₄S₈ in our tests, though most such metals had no gap in HSE06 either.", "r²SCAN puts the magnetic metals Cr, Fe and Co too low in energy beside many of their compounds, so this crystal's energy above the hull may be too high."], "caution": "Some of these results are doubtful; see the notes after them.", "values": {"magnetic_order": "ferromagnetic", "kind_of_order_is_decided_in_this_method": true, "net_moment_μB_per_formula_unit": 6.98, "magnetisation_T": 0.27, "site_moments_μB": {"Tl1": 0.07, "Tl2": 0.07, "Cr": 3.13, "Hf": 0.04, "Se1": -0.06, "Se2": -0.06}, "spin_polarisation_at_fermi_level_percent": 72, "with_spin_orbit": {"sizes_of_spin_moments_μB": {"Cr": 3.11}, "net_spin_moment_μB_per_formula_unit": 6.89}, "without_it_on_the_same_k_points": {"sizes_of_spin_moments_μB": {"Cr": 3.13}, "net_spin_moment_μB_per_formula_unit": 6.93}, "list_of_orders": [{"order": "parallel spins", "energy_meV_per_magnetic_atom": 0}, {"order": "spins opposed in none of the Cr–Cr pairs at 3.76 Å and half at 8.37 Å", "energy_meV_per_magnetic_atom": 17.9}, {"order": "spins opposed in 1/3 of the Cr–Cr pairs at 3.76 Å and all at 8.37 Å", "energy_meV_per_magnetic_atom": 36}, {"order": "spins opposed in 1/3 of the Cr–Cr pairs at 3.76 Å and none at 8.37 Å", "energy_meV_per_magnetic_atom": 36}, {"order": "spins opposed in all of the Cr–Cr pairs at 3.76 Å and all at 8.37 Å", "energy_meV_per_magnetic_atom": 69}]}, "structure": {"cell": {"a": 6.528, "b": 11.309, "c": 8.348, "beta": 105.15}, "sites": [["Tl", "2a", 0, 0, 0], ["Tl", "4g", 0, 0.3339, 0], ["Cr", "4h", 0, 0.1664, 0.5], ["Hf", "2d", 0, 0.5, 0.5], ["Se", "4i", 0.2165, 0, 0.6802], ["Se", "8j", 0.232, 0.3279, 0.6806]], "relaxed_in": "r²SCAN", "starting_structure": "a calculated one from the Alexandria database"}, "ground_state": {"method": "r²SCAN", "program": "dft", "energy_above_hull_meV_per_atom": 17}, "notes_on_the_results": {"notes": ["By their coarse meshes of k-points, the list's energies can be several meV off.", "This is the lowest state found from 13 collinear starts. The list's distances and energies, per Cr, are from rougher runs with fewer k-points, on the structure relaxed from parallel spins. With the two compared states relaxed and with the full k-points, the best other state of short period (spins opposed in 1/3 of the pairs at 3.76 Å and none at 8.37 Å) lies 30 meV per Cr higher. An order that turns over less often, as with two layers up and two down, or unevenly, as with one spin in four, lies closer to parallel spins, at +17.4 meV per Cr with the full k-points, but isn't counted as the best other state. The list leaves out further states, from +38 up.", "The minority spin has a gap of 0.71 eV, with the Fermi level within 0.05 eV of its upper edge."]}}